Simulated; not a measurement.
{"formula": "HgCd2SeS2", "space_group": "Cmc2_1", "property": "point defect", "of": {"defect": "N on S's site"}, "method": {"name": "DD-RSH-CAM supercell at one k-point, with the atoms held where r²SCAN+rVV10 left them after a search in PBEsol, and corrected for its size", "program": "VASP 6.6.1, with our DFT code for the band gap and the permittivities, and pydefect 0.10.1 for the correction", "known_error": "Four deep acceptors' levels were 0.4 to 1.2 eV deeper than measured."}, "notes": ["Charges from +3 to −1 were calculated, in a supercell of 48 atoms whose images lie 10.0 Å apart. There, at one mean-value k-point, away from Γ, VASP relaxed 17 defect structures with PBEsol, and then, with r²SCAN+rVV10, the best at each charge that the defect held. A relaxation stops, often at its first step in the second functional, once it is predicted to gain under 4 meV more in the first or 8 meV in the second, and that gain is counted. One that runs out of steps may have up to 50 meV left. The size correction (after Kumagai and Oba) uses a static permittivity of 11.2 to 13.3 by axis.", "VASP then ran DD-RSH-CAM on six of the defect's structures and on the perfect cell, with the atoms held. Those are the states that were stable in r²SCAN or might become so, and the hybrid hasn't tested any other charge. The valence-band top is the perfect cell's highest level, moved by r²SCAN's step from its k-point to the true top, and the gap of 1.8 eV is DD-RSH-CAM's by our DFT code. These values leave out spin–orbit coupling, which narrows the ground state's gap by 0.03 eV. DD-RSH-CAM's share of exact exchange falls from 100% at short range to 15% at long range, which is the inverse of the crystal's electronic permittivity, and is half way between at 0.4 Å.", "Each charge's spin was chosen at a k-point that splits degenerate levels, and in PBEsol unless another came close there, so a higher one may be the true one. Only the nearest neighbours are listed, so longer bonds may be left out.", "The remaining notes are on the crystal's structure and ground state.", "Without spin–orbit coupling, a narrow gap in r²SCAN+rVV10 of a compound of Sb, Te, Hg or Tl can be too wide as well as too narrow."], "caution": "Some of these results are doubtful; see the notes after them.", "structure": {"cell": {"a": 12.623, "b": 7.278, "c": 6.87}, "sites": [["Hg", "4a", 0, 0.1774, 0], ["Cd", "8b", 0.1722, 0.3383, 0.4831], ["Se", "4a", 0, 0.1718, 0.6115], ["S", "8b", 0.1696, 0.3363, 0.114]], "relaxed_in": "r²SCAN+rVV10", "starting_structure": "a calculated one from the Alexandria database"}, "values": {"host_band_gap_eV": 1.81, "stable_charges": null, "transition_levels": [{"charges": "+3/+2", "above_valence_band_eV": 0.48, "below_conduction_band_eV": 1.33}, {"charges": "+2/-1", "above_valence_band_eV": null, "below_conduction_band_eV": null}]}, "ground_state": {"method": "r²SCAN+rVV10", "program": "our DFT code", "energy_above_hull_meV_per_atom": 29, "magnetic_order": "none"}, "notes_on_the_results": {"notes": ["The study in r²SCAN has these doubts. The closed shell at a charge of +1 came out unstable beside a stable open one, from whose structure it wasn't started. So a lower form or spin of it may have been missed, and its energy and levels aren't settled. The hybrid ran only on its structures, so a level beside a charge of +1 isn't settled here either.", "As the Fermi level rises through the gap, the defect's charge seems to go from +3 to +2, then −1. (+3/+2) lies 0.48 eV above the valence-band top and 1.33 eV below the conduction-band bottom. (+2/−1) isn't settled, and came out 0.74 eV above the valence-band top and 1.07 eV below the conduction-band bottom. It takes more than one electron at once (negative U), and there the charge +1 lies 0.32 eV higher and 0 lies 0.21 eV higher.", "Counting from the valence-band top, the study from r²SCAN+rVV10's energies, in HSE06's gap of 1.4 eV, has (+3/+2) at 0.04 eV; (+2/−1) at 0.22 eV. That puts (+3/+2) 1.35 eV and (+2/−1) 1.17 eV below HSE06's conduction-band bottom. Not all of that study's levels are settled.", "At a charge of −1, it has 1 Hg at 2.16 Å and 3 Cd at 2.18 Å, where S had 3 Cd at 2.53 Å and 1 Hg at 2.56 Å. At a charge of +2, with one unpaired electron and 79% of the atoms' spin on one N, it has 1 S at 1.66 Å, 1 Hg at 2.25 Å and 1 Cd at 2.27 Å, where S had 3 Cd at 2.53 Å and 1 Hg at 2.56 Å (of which 2 Cd are now 3.03 to 4.50 Å away), and lies 1.4 Å off the site, and one S atom has moved 1.5 Å towards the defect's site. At a charge of +3, with two unpaired electrons and 68% of the atoms' spin on one N, it has 1 S at 1.57 Å, 1 Cd at 2.35 Å and 1 Hg at 2.71 Å, where S had 3 Cd at 2.53 Å and 1 Hg at 2.56 Å (of which 2 Cd are now 3.13 to 4.27 Å away), and lies 1.3 Å off the site, and one S atom has moved 1.6 Å towards the defect's site.", "At a charge of 0, DD-RSH-CAM leaves a force of 0.9 eV/Å, net of any in the perfect cell, on an atom of a localised state that misses being stable by 0.21 eV, so that state might gain up to some tenths of an eV by relaxing."]}, "run_times": {"this_property": ["Our DFT code, r²SCAN DFPT permittivity and Born charges with their ground state (12 atoms, 72 k-points, further k-points of its own for the field's response): 69 s on 16 vCPUs (AMD EPYC).", "Our DFT code, RPA@r²SCAN dielectric matrix at one q-point with its ground state (12 atoms, 4 k-points, 1,316 empty bands, 150 eV screening cutoff): 50 s on 16 vCPUs (AMD EPYC).", "Our DFT code, DD-RSH-CAM single point (12 atoms, 60 k-points): 3.6 min on 16 vCPUs (AMD EPYC).", "Our DFT code, r²SCAN single point, 2 runs (12 atoms): 14 s (36 k-points) and 27 s (120 k-points) on 4 vCPUs (AMD EPYC).", "Our DFT code, r²SCAN single point with band energies (12 atoms, 72 k-points, bands at 84 k-points): 18 s on 16 vCPUs (AMD EPYC).", "Our DFT code, r²SCAN single point with band energies (12 atoms, 72 k-points, bands at 4 k-points): 24 s on 4 vCPUs (AMD EPYC).", "Our DFT code, HSE06 single point (12 atoms, 60 k-points): 1.8 min on 16 vCPUs (AMD EPYC).", "Our DFT code, r²SCAN single point with band energies (12 atoms, 64 k-points, bands at 4 k-points): 17 s on 4 vCPUs (AMD EPYC).", "Our DFT code, r²SCAN DFPT Γ-point phonons, permittivity and Born charges with their ground state (12 atoms, 72 k-points, further k-points of its own for the field's response): 1.8 min on 16 vCPUs (AMD EPYC).", "pydefect, finite-size charge corrections, 25 runs: 2 to 3 s each on 4 vCPUs, summing to 51 s.", "Its runs, timed or not, include those on the perfect crystal, and the semilocal search for the defect's structures."]}}